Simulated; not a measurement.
{"fragment": "CH3CHCH", "formula": "C3H5", "face": "CsCl-type RuSi(110)", "about": "Part of a network of reactions for the thermal atomic layer deposition of RuSi on itself. The slab was cut from the crystal at rev-vdW-DF2's lattice (a = 2.931 Å), and is 6.3 Å thick, with its lowest 50% of atoms held and Ru and Si outermost. In rev-vdW-DF2 it had the lowest surface energy of 8 endings of 5 low-index faces that aren't polar, each in its smallest cell, at chemical potentials midway between those of the film's equilibria with its two neighbouring solids. In rev-vdW-DF2's tests of this slab with Cl, CO and an adatom, a finer k-mesh than the energies' moved an energy of adsorption by up to 0.03 eV (1.5%), a wider cell (where the site was the same) by 0.02 eV (1.1%), and more held layers by 0.04 eV (2.2%), where the percentages are of those energies' mean size. The film is taken to be this form of the crystal, though it may grow in another, or be amorphous.", "method": "Plane-wave PAW DFT. rev-vdW-DF2 made the structures and vibrations, from starts that learned potentials proposed, and r²SCAN+rVV10, optB88-vdW and RPBE are single points on those structures. optB88-vdW is close kin to rev-vdW-DF2, so their agreement shows little, and RPBE has no dispersion, so it binds large fragments too weakly. A star marks what is adsorbed. Each fragment is alone in its cell on a clean face, where a film that grows is crowded and rough. Energies are electronic, with no zero-point energy unless they say so. The slab is Ru32Si32, with its lowest 32 atoms held, in a cell of 0.97 nm² by 22.5 Å, with a dipole correction. Its k-mesh is 2×2 shifted for structures and 3×3 for energies, which are extrapolated from a Gaussian smearing of 0.2 eV. Each energy had a search for lower electronic states. rev-vdW-DF2's also tested for a magnet, and the other methods have spin only where it found one. Free molecules and solids were relaxed in rev-vdW-DF2 too, in cells and meshes of their own, and each method has one cutoff for them and the slab. Atoms count as bonded within 1.22 times the sum of their covalent radii plus 0.1 Å, and hollows of different stacking aren't told apart. Wavenumbers are with the slab held still, so by the reduced mass the stretch of a bond to one of its atoms is too low, by up to about half where that atom is much the lighter.", "search": "The learned potential PET-MAD relaxed 112 starts, which were made by docking it at random sites. It then tried 64 changes to the lowest. Another learned potential relaxed 144 more starts. DFT relaxed 3 of the proposed structures.", "known_errors": ["Against 9 binding energies of H, O and small molecules on Ru, Rh and Ir, derived from measurements, the mean absolute error was 0.33 eV (29% of the mean size) in rev-vdW-DF2, 0.49 (43%) in r²SCAN+rVV10, 0.33 (29%) in optB88-vdW and 0.29 (25%) in RPBE. In rev-vdW-DF2, all of them were too strong. RPBE's error is mostly that of NH₃ and two alkanes, which it binds too weakly or not at all. In rev-vdW-DF2, 7 differences between them of over 0.2 eV (0.61 on average) were 25% off, and 100% had the right sign. So rev-vdW-DF2 missed our pass mark (0.2 eV and 25%, with differences under 50% off and 85% right in sign). Trends between faces are barely tested. No measured case had a halogen, a precursor or a large ligand, or was on Mo or a compound.", "A random 75 early fragments were searched again, about three times as hard and from another seed. In rev-vdW-DF2 that found a state over 0.1 eV lower (3% of a mean formation energy) in 6 of them, by at most 0.8 eV. The larger ones among them had had about 50 to 65 starts on PET-MAD, where later ones have 112."], "formation_energy_eV": {"reaction": "3 CH4(g) → CH3CHCH* + 3.5 H2(g)", "rev-vdW-DF2": 2.35, "r²SCAN+rVV10": 2.57, "optB88-vdW": 2.41, "RPBE": 3.53, "range": "1.18 eV, 43% of their mean size (0.22 eV without RPBE)", "signs": "agree"}, "in_rev-vdW-DF2": {"bonded": "C to 2 Ru and 1 Si; H to 1 Ru; C to 1 Ru", "bonds_to_the_slab_Å": {"C1–Si(s)": [1.86], "C1–Ru(s)": [2.22, 2.32], "H2–Ru(s)": [1.94], "C3–Ru(s)": [2.27]}, "own_bonds_Å": {"C1–H2": 1.16, "C1–C3": 1.43, "C3–H4": 1.1, "C3–C5": 1.51, "C5–H6": 1.1, "C5–H7": 1.1, "C5–H8": 1.1}, "bader_charge_e": -0.9, "bader_charges_e": {"C1": -0.92, "H2": 0.01, "C3": -0.08, "H4": 0.03, "C5": 0.04, "H6": 0.0, "H7": 0.01, "H8": 0.02}, "work_function_eV": {"clean": 5.14, "with_it": 4.59}, "d_band_centre_of_the_bonded_atoms_when_clean_eV": -1.33, "largest_move_of_a_slab_atom_Å": 0.29, "wavenumbers_cm-1": "91 140 212 266 303 343 427 632 808 854 932 1008 1052 1199 1268 1354 1368 1421 1441 2313 2917 2983 3004 3020", "poses_and_their_eV_above_it_on_the_structures_mesh": [["C to 2 Ru and 1 Si; H to 1 Ru; C to 1 Ru", 0.0], ["C to 2 Ru and 1 Si; H to 1 Ru; C to 1 Ru", 0.14], ["C to 1 Ru and 1 Si; C to 1 Ru", 0.36]], "structure_Å": "C1 0.00 0.00 1.29; H2 -0.20 -1.08 1.65; C3 0.99 0.63 2.09; H4 0.82 1.69 2.34; C5 1.78 -0.12 3.13; H6 1.92 -1.17 2.85; H7 1.25 -0.08 4.10; H8 2.77 0.33 3.28; Si(s) -1.17 0.79 0.07; Ru(s) 0.05 -1.85 -0.11; Ru(s) 1.68 0.53 -0.06"}, "run_times": ["a search for a fragment's poses with the learned potential PET-MAD (72 atoms): 534 s on 16 vCPUs (AMD EPYC).", "relaxations with a learned potential, and not DFT (72 atoms): 23 s on one shared H100.", "rev-vdW-DF2 relaxation of a slab, 4 runs (64 to 72 atoms): 22 to 117 s each on 16 vCPUs (AMD EPYC).", "rev-vdW-DF2 single point on a slab, with a search for lower electronic states, 3 runs (64 to 72 atoms): 13 to 214 s each on 16 vCPUs (AMD EPYC, Intel Xeon).", "r²SCAN+rVV10 single point on a slab, with a search for lower electronic states, 2 runs (64 to 72 atoms): 57 to 106 s each on 16 vCPUs (AMD EPYC).", "optB88-vdW single point on a slab, with a search for lower electronic states, 2 runs (64 to 72 atoms): 25 to 42 s each on 16 vCPUs (AMD EPYC).", "RPBE single point on a slab, with a search for lower electronic states, 2 runs (64 to 72 atoms): 15 to 38 s each on 16 vCPUs (AMD EPYC).", "rev-vdW-DF2 force constants of an adsorbate by finite differences in the DFT code, 2 runs (72 atoms): 214 to 425 s each on 16 vCPUs (AMD EPYC)."]}